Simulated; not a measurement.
{"formula": "V2WRu9", "space_group": "R3m", "property": "electric field gradients and quadrupole couplings", "method": {"name": "r²SCAN", "program": "dft", "known_error": "In our tests on 74 crystals, 83 quadrupole couplings of various elements lay typically 10% from the measured ones, and within 25% four times in five, though small ones can be far off."}, "notes": ["The gradients are for atoms at rest. Vzz is the tensor's principal value of largest size. A coupling is the size of eQVzz/h, for the isotope's tabulated quadrupole moment Q (Stone, IAEA, INDC(NDS)-0833, 2021). A site's number counts its element's sites in the structure's order.", "Spin–orbit coupling is left out, which can move the gradients at and beside W. In our tests it moved some heavy elements' by next to nothing, and Bi's in Bi₂Se₃ by over half.", "We haven't compared a gradient at W with measurement, so the known error doesn't cover it."], "caution": "Some of these results are doubtful; see the notes after them.", "values": {"sites": {"V1": {"Vzz_1e21_V_per_m2": -0.71, "asymmetry": 0.0, "Vzz_axis": "along c", "isotope": "51V", "quadrupole_coupling_size_MHz": 0.89, "highest_NQR_line_MHz": 0.191}, "V2": {"Vzz_1e21_V_per_m2": -1.63, "asymmetry": 0.0, "Vzz_axis": "along c", "isotope": "51V", "quadrupole_coupling_size_MHz": 2.05, "highest_NQR_line_MHz": 0.439}, "W": {"Vzz_1e21_V_per_m2": -2.44, "asymmetry": 0.0}, "Ru1": {"Vzz_1e21_V_per_m2": 1.13, "asymmetry": 0.73, "isotope": "101Ru", "quadrupole_coupling_size_MHz": 12.6, "highest_NQR_line_MHz": 3.48}, "Ru2": {"Vzz_1e21_V_per_m2": 1.63, "asymmetry": 0.44, "isotope": "101Ru", "quadrupole_coupling_size_MHz": 18.1, "highest_NQR_line_MHz": 5.24}, "Ru3": {"Vzz_1e21_V_per_m2": -4.38, "asymmetry": 0.49, "isotope": "101Ru", "quadrupole_coupling_size_MHz": 48.7, "highest_NQR_line_MHz": 14.0}}}, "structure": {"cell": {"a": 5.416, "c": 19.374}, "sites": [["V", "3a", 0, 0, 0], ["V", "3a", 0, 0, 0.2298], ["W", "3a", 0, 0, 0.4478], ["Ru", "9b", 0.1663, 0.8337, 0.3378], ["Ru", "9b", 0.1687, 0.8313, 0.5588], ["Ru", "9b", 0.1713, 0.8287, 0.7804]], "relaxed_in": "r²SCAN", "starting_structure": "a calculated one, made by putting other elements into a structure from the Materials Project or the Crystallography Open Database and relaxing it with the learned potential PET-OMat"}, "ground_state": {"method": "r²SCAN", "program": "dft", "energy_above_hull_meV_per_atom": 67, "magnetic_order": "none"}, "notes_on_the_results": {"notes": ["By Löwdin's projections, V1's d orbitals hold 3.82 electrons, and dxy + dx²−y² − (dxz + dyz)/2 − dz² is −0.02, with z along the axis of Vzz; V2's d orbitals hold 3.83 electrons, and dxy + dx²−y² − (dxz + dyz)/2 − dz² is −0.08, with z along the axis of Vzz. These counts move charge from anions to cations, so they compare only between sites with like neighbours, and to about 0.03 electron. A positive imbalance makes Vzz more positive, but uneven p orbitals, which aren't counted, often outweigh it.", "At W, Ru1, Ru2 and Ru3, a coarser mesh of k-points may change the gradient by up to a quarter, or by 0.04 × 10²¹ V/m² where it is small."]}, "run_times": {"this_property": ["r²SCAN single point with electric field gradients (12 atoms, 1,372 k-points): 23 s on 16 vCPUs (AMD EPYC).", "r²SCAN single point with electric field gradients (12 atoms, 675 k-points): 40 s on 4 vCPUs (AMD EPYC).", "r²SCAN single point (12 atoms, 675 k-points): 52 s on 4 vCPUs (AMD EPYC).", "Together these used 12 vCPU-minutes."]}}